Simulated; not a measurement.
{"formula": "GaIF", "space_group": "P-1", "property": "band gap", "method": {"name": "HSE06, without phonons or spin–orbit coupling, but for the values that name the coupling", "program": "dft", "known_error": "In our tests on 31 oxides and halides of Zn, Cd, Ga, In, Ge, Sn or Sb, HSE06's gap was nearly always narrower than the measured one, by 0.55 eV on average."}, "notes": ["The change that spin–orbit coupling makes to the gap is from HSE06 made self-consistent with it.", "Coordinates of k are in the reciprocal axes of the conventional cell."], "structure": {"cell": {"a": 4.592, "b": 4.43, "c": 9.319, "alpha": 89.7, "beta": 87.7, "gamma": 61.39}, "sites": [["Ga", "2i", 0.2262, 0.4424, 0.0754], ["I", "2i", 0.3714, 0.3135, 0.329], ["F", "2i", 0.3503, 0.8093, 0.0313]], "relaxed_in": "r²SCAN+rVV10", "starting_structure": "a calculated one from the Alexandria database"}, "values": {"band_gap_eV": 3.13, "gap_type": "indirect", "valence_top_at": "zone-boundary point k = (0, 0, 0.5)", "conduction_bottom_at": "zone-boundary point k = (0.5, 0, 0)", "least_direct_gap_eV": 3.38, "least_direct_gap_at": "zone-boundary point k = (0.5, 0, 0)", "band_gap_with_spin_orbit_eV": 2.89, "least_direct_gap_with_spin_orbit_eV": 3.29}, "ground_state": {"method": "r²SCAN+rVV10", "program": "dft", "energy_above_hull_meV_per_atom": 71, "band_gap_eV": 2.47, "band_gap_with_spin_orbit_eV": 2.25, "magnetic_order": "none"}, "run_times": {"this_property": ["HSE06 single point with band energies, 2 runs (6 atoms): 12 s (24 k-points, bands at 2 k-points) and 20 s (60 k-points, bands at 6 k-points) on 16 vCPUs (Intel Xeon).", "HSE06+SOC single point with band energies (6 atoms, 24 k-points, bands at 2 k-points): 68 s on 16 vCPUs (Intel Xeon).", "Together these used 27 vCPU-minutes."]}}